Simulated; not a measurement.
{"formula": "Sr2Ag", "space_group": "C2/m", "property": "Bader charges", "method": {"name": "r²SCAN, with Bader's analysis of the density", "program": "our DFT code", "known_error": "In our tests on over 100 crystals, our DFT code's and VASP's mean charges of an element differed by 0.01 e in the median, and by about 0.3 e at most, in perchlorates, where our DFT code's match a calculation with all the electrons."}, "notes": ["Sites are numbered by element in the order of the structure's list, and are given only where an element's atoms differ by 0.05 e or more.", "A Bader charge is not an oxidation state: in a salt it's usually smaller, and in an alloy it also counts how the atoms share the space.", "Our own script averages the atoms' charges, and gives any maximum of the density on a bond between two like atoms of a non-metal or metalloid to those atoms.", "Electrons between the atoms, as in an electride, count as an atom's unless the density has a maximum there."], "values": {"mean_charges_e": {"Sr": 0.86, "Ag": -1.73}, "charges_of_unlike_sites_e": {"Sr1": 0.71, "Sr2": 1.02}, "mean_basin_volumes_Å3": {"Sr": 36.2, "Ag": 49.5}}, "structure": {"cell": {"a": 15.542, "b": 4.289, "c": 7.96, "beta": 113.29}, "sites": [["Sr", "4i", 0.0207, 0, 0.2611], ["Sr", "4i", 0.2779, 0, 0.2459], ["Ag", "4i", 0.3961, 0, 0.9536]], "relaxed_in": "r²SCAN", "starting_structure": "a calculated one from the Alexandria database"}, "ground_state": {"method": "r²SCAN", "program": "our DFT code", "energy_above_hull_meV_per_atom": 26, "magnetic_order": "none"}, "notes_on_the_results": {"notes": ["The remaining notes are on the crystal's structure and ground state.", "Another structure of this formula, one from Alexandria in space group C2/m too but with its atoms arranged differently, lies 18 meV per atom below the crystal."]}, "run_times": {"this_property": ["Our DFT code, r²SCAN single point with Bader charges (6 atoms, 432 k-points): 10 s on 16 vCPUs (Intel Xeon)."]}}